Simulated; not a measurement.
{"formula": "LaMg3Bi3", "space_group": "P6_3/m", "property": "relaxed structure and formation energy", "method": {"name": "r²SCAN+rVV10", "program": "dft"}, "notes": ["A learned potential took the relaxation's first steps, and DFT finished it. No distortion of lower symmetry was looked for, except any that an order of spins or orbitals brings, so the crystal may be unstable against one.", "The values with spin–orbit coupling rest on a further run, with no atom moved. All the others leave it out. In our tests on four compounds of Pb, formation energies lay 0.12 eV per atom below measured enthalpies on average without the coupling, and 0.03 below with it.", "The hull is built from a list of measured and predicted phases of these elements, in the same method. Most of those were relaxed by a learned potential and then loosely by DFT, which in a few left the potential's cell as it was.", "Without spin–orbit coupling, which lowers free atoms of Tl, Pb, Bi and Po, the cohesive energy is too high.", "The formation energy is relative to double hcp La, hcp Mg and rhombohedral Bi.", "Its two gaps alone don't show whether spin–orbit coupling has inverted the bands.", "Without spin–orbit coupling, the gap in r²SCAN+rVV10 of a compound of Pb, Bi or Po can be far wider than the real one, as it is in PbTe and Bi₂Te₃.", "With spin–orbit coupling a gap in r²SCAN+rVV10 is usually too narrow, unless the bands are inverted, so it needn't be nearer the real one than the gap without."], "caution": "Some of these results are doubtful; see the notes after them.", "values": {"formation_energy_eV_per_atom": -0.488, "energy_above_hull_meV_per_atom": 116, "cohesive_energy_eV_per_atom": 2.96, "band_gap_eV": 0.66, "gap_is_direct": false, "least_direct_gap_eV": 0.79, "density_g_per_cm3": 5.32, "volume_Å3_per_atom": 37.37, "magnetic_order": "none", "formation_energy_with_spin_orbit_eV_per_atom": -0.468, "band_gap_with_spin_orbit_eV": 0.28, "least_direct_gap_with_spin_orbit_eV": 0.42, "dimensions_of_bonding": 3, "is_polar": false, "nearest_neighbours_Å": {"Mg–Bi": 2.85, "La–Bi": 3.44}, "neighbours": {"La": "6 Bi at 3.44 Å and 9 Mg (6 at 3.91 and 3 at 3.99 Å)", "Mg": "4 Bi (2 at 2.85, 1 at 2.87 and 1 at 2.99 Å), 2 Mg at 3.59 Å and 3 La (2 at 3.91 and 1 at 3.99 Å)", "Bi": "4 Mg (2 at 2.85, 1 at 2.87 and 1 at 2.99 Å) and 2 La at 3.44 Å"}, "lowest_mixture_of_other_formulas": [{"formula": "Mg3Bi2", "space_group": "P-3m1", "share_of_atoms": 0.714, "formation_energy_eV_per_atom": -0.31, "structure_is_from": "the Materials Project"}, {"formula": "LaBi", "space_group": "Fm-3m", "share_of_atoms": 0.286, "formation_energy_eV_per_atom": -1.305, "structure_is_from": "the Materials Project"}], "energy_above_that_mixture_meV_per_atom": 106}, "structure": {"cell": {"a": 11.534, "c": 4.54}, "sites": [["La", "2c", "1/3", "2/3", 0.25], ["Mg", "6h", 0.4073, 0.0438, 0.25], ["Bi", "6h", 0.4294, 0.3026, 0.25]], "relaxed_in": "r²SCAN+rVV10", "before_relaxation": {"source": "a calculated one from the Alexandria database", "space_group": "P6_3/m", "cell": {"a": 11.709, "c": 4.571}, "sites": [["La", "2c", "1/3", "2/3", 0.25], ["Mg", "6h", 0.4137, 0.0429, 0.25], ["Bi", "6h", 0.427, 0.2986, 0.25]]}}, "notes_on_the_results": {"notes": ["With a gap as narrow as this crystal's, r²SCAN+rVV10 can put the wrong valley lowest, as it does in Ge.", "The crystal lies 116 meV per atom above another structure of this formula, one built by analogy with a form of AcMg₃Bi₃, in space group R-3. That structure has a formation energy of −0.604 eV per atom and 32.2 Å³ per atom, and is listed with 14 atoms in its primitive cell. On its own mesh of k-points, that structure's gap is 1.0 eV in r²SCAN+rVV10.", "No moments survive from a start with parallel spins.", "The band gap is indirect, from Γ to M. The least direct gap lies at Γ."], "on_the_method": {"known_error": "On compounds with a large volume per atom in our tests, it missed measured formation enthalpies by 0.06 eV per atom and volumes by 1.7% on average. Its competing phases and elements may have used any of our builds. Put on one zero, their energies agreed within 0.13 meV per atom in nine of ten, but about one magnetic run in fifty ended in another state."}}, "run_times": {"relaxation_and_ground_state": ["The learned potential PET-MAD, first guess at the structure, which DFT may not use (14 atoms): 13 s on 4 vCPUs (Intel Xeon).", "r²SCAN+rVV10 single point, 2 runs (14 atoms): 11 s (20 k-points, spin-polarised) and 16 s (54 k-points) on 4 vCPUs (AMD EPYC).", "r²SCAN+rVV10 single point (14 atoms, 128 k-points): 8 s on 16 vCPUs (AMD EPYC).", "r²SCAN+rVV10 relaxation, 2 runs (14 atoms): 9 s (128 k-points, 2 steps) and 19 s (63 k-points, 6 steps) on 16 vCPUs.", "r²SCAN+rVV10 single point with band energies, 2 runs (14 atoms, 63 k-points): 12 s (bands at 63 k-points) and 12 s (bands at 26 k-points) on 16 vCPUs.", "r²SCAN+rVV10+SOC single point with band energies, 2 runs (14 atoms, 54 k-points): 20 s (bands at 10 k-points) and 25 s (with a search for the band edges over many further k-points) on 16 vCPUs (AMD EPYC).", "Together these used 31 vCPU-minutes."]}}